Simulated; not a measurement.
{"material": "amorphous SiO₂/largely crystalline HfO₂ with an oxide layer of 75% Po and 25% Ta", "family": "dipole layers between amorphous silica and largely crystalline hafnia", "design": {"dopant": "Po", "codopant": "Ta", "share": 25}, "added_cations_1e14_per_cm2": {"Po": 5.44, "Ta": 1.81}, "method": "Learned potentials made this structure. NEP89 quenched the two films, and PET-MAD relaxed them, and then, with every mass set to 25 u, melted the middle of the stack at 5000 K, held it at 3200 K for 4.5 ps, cooled it to 1400 K in 9 ps and then to 100 K, and relaxed it. r²SCAN at 500 eV (PAW, Γ point, dipole correction) then relaxed it for up to 12 steps, towards 0.12 eV/Å. Atoms tagged 0 stayed where the potentials put them, and those tagged 2 moved as one body. The undoped stacks' and crystalline oxides' values were calculated beforehand in the DFT code, with the same PAW files. A threshold shift is the vacuum step of a blank, which is the same stack with a layer of HfO₂, less this stack's.", "check_against_measurements": "This method missed its check: for six elements, differences between mean shifts were 0.32 V off, where 0.25 was allowed and predicting no change gives 0.44. That supports a large change's direction, and not its size. The other quantities are unchecked. No measured shift was compared for Po.", "limits": "There is no silicon channel, gate metal or fixed charge, and the layer was put at the interface by hand. The potentials have no explicit long-range electrostatics. PET-MAD's energies favour large dipoles more than r²SCAN's do, so it probably exaggerates differences between layers. The slab's free faces can set its gap. The melt's height is fixed by an assumed volume for each oxide, which the added thickness mostly repeats.", "note": "This is one small glass. Its step scatters from glass to glass by 0.6 to 1.2 V, depending on the layer, so only the mean of many is a prediction. A state's shares are as the DFT code divides it among the atoms, and another division would give other shares.", "zero_of_the_shifts": "The blank only adds HfO₂ to HfO₂, which should shift nothing, yet its vacuum step lies 0.26 ± 0.05 V from that of the stack with no layer, for an unknown cause. So the zero of these shifts is unsure by about that much, and those from the blank were mostly more negative than the measured ones.", "threshold_shift_of_all_cells_V": {"mean": -0.857, "standard_error": 0.063, "cells": 126, "mean_from_the_stack_with_no_layer": -0.587}, "r2SCAN": {"vacuum_step_hafnia_less_silica_eV": -0.845, "slab_gap_eV": 3.541, "highest_filled_state_shares": {"Si": 0.0, "O": 0.94, "Hf": 0.06, "Ta": 0.0, "Po": 0.0}, "lowest_empty_state_shares": {"Si": 0.0, "O": 0.46, "Hf": 0.06, "Ta": 0.1, "Po": 0.38}, "threshold_shift_V": -0.56, "largest_force_left_eV_per_angstrom": 0.055, "dopants": {"Po": {"effective_coordination_number": 4.1, "oxygen_bond_angstrom": 2.118, "share_of_its_oxygens_on_Si": 0.23, "share_of_its_oxygens_on_Hf": 0.64}, "Ta": {"effective_coordination_number": 4.97, "oxygen_bond_angstrom": 1.942, "share_of_its_oxygens_on_Si": 0.12, "share_of_its_oxygens_on_Hf": 0.5}}, "Si_O_Si_bridges": 45, "oxygens_on_one_Si": 6, "O_O_bonds": 0}, "structure_from_the_learned_potentials": {"cell_angstrom": [10.5, 10.5, 30.0], "elements": "Si O Si O O Si Si O Si O O O O Si O Si O O O O Si O Si O O Si Si Si O O O O Si O O Si O O O Si O O O Si O Si O O O O O O O Si Si O O O O O O O Si Si Si O Si O O Si O O O Hf O O O Hf Hf O Hf O O O O O O O O O O Hf O O O Hf O O O Hf O O O O O Hf O O O Hf O Hf O Hf Hf O Hf O O O O O Hf Hf O Hf Hf O O O Hf O Hf Hf O O Hf O O O Hf O Hf Hf Ta O O O O Po O O Po O O Po Ta O O O O Po O O O O O Po Po", "tags": "0000110001101111111110100001111010101101010011010100110011100000000011001221112122121221222111111121221122212212212212111222111122122112212221111111111111111111111111111", "positions_angstrom": [[4.75, 7.036, 8.82], [2.42, 5.132, 6.074], [0.911, 1.338, 6.339], [9.968, 1.146, 5.57], [8.449, 0.56, 12.192], [7.294, 5.593, 9.471], [4.015, 5.354, 6.452], [6.361, 6.863, 9.03], [9.177, 10.267, 6.003], [10.316, 8.146, 10.11], [3.784, 1.982, 11.871], [8.077, 5.046, 8.173], [9.22, 4.302, 12.979], [4.43, 0.612, 11.259], [6.554, 4.277, 10.105], [0.32, 8.366, 11.666], [3.052, 4.247, 10.544], [0.055, 4.929, 18.376], [4.583, 0.758, 9.651], [2.173, 8.821, 9.436], [1.715, 4.655, 9.672], [4.184, 5.686, 8.061], [2.987, 8.473, 10.789], [8.884, 2.545, 8.285], [4.571, 6.675, 5.664], [6.017, 2.934, 6.427], [1.333, 4.062, 6.668], [7.217, 9.995, 12.334], [1.859, 7.829, 11.808], [9.674, 7.567, 12.48], [5.794, 0.15, 11.976], [9.097, 10.41, 7.643], [9.961, 3.589, 11.753], [2.568, 8.235, 5.683], [3.448, 9.843, 11.517], [8.727, 3.839, 7.312], [0.331, 9.937, 12.101], [7.024, 1.497, 9.879], [7.56, 3.459, 6.222], [8.18, 7.299, 11.825], [10.188, 4.301, 6.674], [6.726, 2.644, 12.175], [1.618, 2.688, 5.833], [0.97, 7.788, 9.036], [1.48, 6.241, 9.253], [9.951, 0.721, 11.616], [4.386, 8.223, 7.76], [0.099, 2.09, 12.181], [6.209, 0.022, 7.679], [9.875, 0.658, 10.019], [0.701, 8.116, 7.501], [10.209, 9.089, 5.483], [0.515, 4.319, 10.724], [3.513, 3.64, 12.009], [6.171, 10.5, 6.049], [0.667, 1.459, 7.939], [8.243, 6.229, 10.624], [2.313, 3.851, 13.11], [4.153, 7.441, 10.297], [5.818, 1.536, 5.588], [7.659, 10.104, 5.473], [1.819, 3.884, 8.189], [4.148, 8.184, 6.137], [5.887, 1.155, 8.788], [1.2, 8.951, 6.197], [4.926, 4.071, 6.034], [9.696, 1.158, 8.529], [5.078, 9.391, 5.548], [8.824, 3.168, 10.676], [7.26, 2.898, 10.677], [1.77, 10.483, 6.209], [5.759, 2.565, 7.998], [8.67, 5.558, 19.906], [4.442, 2.485, 24.103], [0.441, 9.489, 22.514], [1.191, 4.227, 20.849], [9.477, 9.614, 18.599], [5.809, 9.303, 20.362], [7.107, 7.735, 23.0], [9.309, 9.47, 15.592], [4.444, 5.984, 24.102], [3.298, 0.736, 24.524], [1.628, 0.737, 20.903], [5.74, 7.734, 24.472], [6.544, 9.803, 18.574], [0.443, 5.987, 22.514], [5.692, 9.488, 22.516], [9.527, 0.684, 20.499], [0.488, 4.235, 24.469], [8.217, 2.485, 22.711], [8.22, 5.986, 22.709], [5.805, 2.47, 20.354], [7.179, 7.899, 20.927], [9.172, 1.137, 17.042], [1.62, 9.542, 18.741], [0.405, 6.08, 20.228], [9.878, 7.74, 20.484], [7.296, 9.6, 13.901], [8.548, 4.236, 24.522], [6.535, 6.157, 20.259], [5.689, 2.487, 22.516], [3.3, 7.736, 24.524], [9.032, 2.777, 19.367], [4.84, 7.341, 20.033], [0.438, 2.484, 22.512], [9.693, 2.484, 24.099], [3.297, 4.236, 24.527], [6.634, 2.258, 18.495], [5.739, 4.234, 24.472], [9.696, 9.485, 24.102], [6.753, 0.704, 20.79], [9.692, 5.984, 24.099], [0.491, 0.737, 24.471], [5.263, 9.627, 16.831], [1.856, 4.236, 22.998], [2.97, 9.486, 22.712], [3.062, 7.977, 19.23], [5.692, 5.985, 22.515], [6.67, 0.473, 16.217], [4.958, 4.368, 17.35], [3.963, 2.334, 19.912], [8.55, 0.738, 24.527], [4.444, 9.486, 24.101], [7.106, 0.736, 23.001], [6.438, 8.04, 16.072], [8.247, 0.773, 18.851], [0.233, 9.826, 17.036], [1.426, 0.529, 15.936], [2.967, 2.486, 22.714], [2.97, 5.985, 22.712], [0.325, 2.417, 20.328], [5.74, 0.737, 24.474], [1.856, 0.735, 22.997], [5.379, 6.259, 16.699], [1.236, 1.936, 18.661], [8.218, 9.486, 22.718], [1.858, 7.736, 22.998], [6.58, 4.224, 20.85], [8.549, 7.733, 24.526], [0.49, 7.737, 24.47], [7.106, 4.236, 22.998], [4.225, 7.902, 17.43], [0.18, 9.491, 20.346], [2.831, 0.898, 19.136], [0.8, 6.115, 16.802], [4.769, 4.402, 12.682], [7.298, 6.763, 13.078], [1.73, 6.566, 18.574], [3.471, 2.668, 15.239], [8.57, 4.512, 18.174], [1.873, 7.688, 20.864], [0.834, 7.998, 16.592], [2.757, 0.863, 14.495], [4.111, 0.632, 17.575], [6.696, 2.878, 14.991], [8.326, 0.701, 15.116], [2.623, 4.726, 14.857], [9.396, 6.037, 16.494], [4.183, 10.116, 15.105], [3.921, 9.758, 19.939], [4.1, 5.776, 15.158], [6.818, 4.271, 13.444], [1.952, 4.478, 16.591], [7.531, 8.724, 11.367], [6.937, 5.649, 15.48], [6.657, 6.094, 18.306], [1.291, 6.039, 14.848], [8.089, 7.331, 15.049], [5.327, 2.534, 16.642]]}, "structure_after_r2SCAN": {"cell_angstrom": [10.5, 10.5, 30.0], "elements": "Si O Si O O Si Si O Si O O O O Si O Si O O O O Si O Si O O Si Si Si O O O O Si O O Si O O O Si O O O Si O Si O O O O O O O Si Si O O O O O O O Si Si Si O Si O O Si O O O Hf O O O Hf Hf O Hf O O O O O O O O O O Hf O O O Hf O O O Hf O O O O O Hf O O O Hf O Hf O Hf Hf O Hf O O O O O Hf Hf O Hf Hf O O O Hf O Hf Hf O O Hf O O O Hf O Hf Hf Ta O O O O Po O O Po O O Po Ta O O O O Po O O O O O Po Po", "tags": "0000110001101111111110100001111010101101010011010100110011100000000011001221112122121221222111111121221122212212212212111222111122122112212221111111111111111111111111111", "positions_angstrom": [[4.75, 7.036, 8.82], [2.42, 5.132, 6.074], [0.911, 1.338, 6.339], [9.968, 1.146, 5.57], [8.439, 0.534, 12.206], [7.298, 5.596, 9.468], [4.015, 5.354, 6.452], [6.361, 6.863, 9.03], [9.177, 10.267, 6.003], [10.319, 8.157, 10.108], [3.769, 1.985, 11.876], [8.077, 5.046, 8.173], [9.215, 4.279, 12.995], [4.417, 0.621, 11.251], [6.556, 4.289, 10.118], [0.314, 8.364, 11.664], [3.053, 4.257, 10.547], [-0.103, 4.998, 18.336], [4.574, 0.767, 9.643], [2.172, 8.82, 9.438], [1.712, 4.652, 9.672], [4.184, 5.686, 8.061], [2.984, 8.474, 10.792], [8.884, 2.545, 8.285], [4.571, 6.675, 5.664], [6.017, 2.934, 6.427], [1.333, 4.062, 6.668], [7.196, 9.974, 12.32], [1.853, 7.828, 11.807], [9.664, 7.572, 12.481], [5.789, 0.156, 11.951], [9.097, 10.41, 7.643], [9.961, 3.578, 11.763], [2.568, 8.235, 5.683], [3.44, 9.847, 11.517], [8.727, 3.839, 7.312], [0.326, 9.934, 12.106], [7.021, 1.505, 9.878], [7.56, 3.459, 6.222], [8.177, 7.284, 11.818], [10.188, 4.301, 6.674], [6.73, 2.657, 12.18], [1.618, 2.688, 5.833], [0.97, 7.788, 9.036], [1.469, 6.238, 9.259], [9.934, 0.711, 11.616], [4.386, 8.223, 7.76], [0.089, 2.074, 12.189], [6.209, 0.022, 7.679], [9.861, 0.658, 10.022], [0.701, 8.116, 7.501], [10.209, 9.089, 5.483], [0.518, 4.297, 10.724], [3.493, 3.646, 12.015], [6.171, 10.5, 6.049], [0.667, 1.459, 7.939], [8.267, 6.226, 10.606], [2.272, 3.855, 13.096], [4.147, 7.439, 10.296], [5.818, 1.536, 5.588], [7.659, 10.104, 5.473], [1.819, 3.884, 8.189], [4.148, 8.184, 6.137], [5.887, 1.155, 8.788], [1.2, 8.951, 6.197], [4.926, 4.071, 6.034], [9.696, 1.158, 8.529], [5.078, 9.391, 5.548], [8.824, 3.164, 10.684], [7.257, 2.904, 10.686], [1.77, 10.483, 6.209], [5.759, 2.565, 7.998], [8.543, 5.578, 19.915], [4.329, 2.518, 24.09], [0.328, 9.522, 22.502], [1.059, 4.253, 20.807], [9.383, 9.674, 18.6], [5.689, 9.335, 20.359], [6.995, 7.768, 22.988], [9.141, 9.455, 15.661], [4.331, 6.017, 24.089], [3.186, 0.769, 24.512], [1.534, 0.77, 20.877], [5.628, 7.766, 24.46], [6.428, 9.84, 18.561], [0.331, 6.02, 22.502], [5.579, 9.52, 22.504], [9.414, 0.712, 20.522], [0.376, 4.268, 24.457], [8.105, 2.518, 22.699], [8.107, 6.018, 22.697], [5.679, 2.498, 20.354], [7.056, 7.936, 20.904], [8.984, 1.175, 17.032], [1.522, 9.57, 18.701], [0.28, 6.112, 20.216], [9.767, 7.78, 20.457], [7.236, 9.569, 13.882], [8.435, 4.268, 24.51], [6.41, 6.188, 20.263], [5.576, 2.519, 22.503], [3.187, 7.769, 24.511], [8.921, 2.813, 19.356], [4.719, 7.366, 20.024], [0.326, 2.517, 22.499], [9.58, 2.517, 24.086], [3.184, 4.269, 24.515], [6.514, 2.298, 18.481], [5.626, 4.267, 24.459], [9.583, 9.517, 24.09], [6.644, 0.734, 20.762], [9.58, 6.017, 24.087], [0.379, 0.769, 24.459], [5.134, 9.627, 16.823], [1.744, 4.268, 22.986], [2.857, 9.519, 22.7], [2.951, 7.991, 19.219], [5.579, 6.018, 22.502], [6.486, 0.475, 16.137], [4.801, 4.381, 17.264], [3.849, 2.375, 19.88], [8.437, 0.77, 24.514], [4.331, 9.518, 24.089], [6.994, 0.768, 22.988], [6.339, 8.073, 16.096], [8.129, 0.794, 18.887], [0.136, 9.862, 17.041], [1.253, 0.561, 15.844], [2.854, 2.519, 22.701], [2.858, 6.017, 22.7], [0.216, 2.431, 20.324], [5.627, 0.77, 24.461], [1.743, 0.768, 22.985], [5.267, 6.265, 16.675], [1.088, 1.912, 18.629], [8.106, 9.519, 22.706], [1.745, 7.768, 22.986], [6.458, 4.246, 20.818], [8.436, 7.765, 24.514], [0.378, 7.77, 24.458], [6.993, 4.268, 22.986], [4.106, 7.906, 17.419], [0.087, 9.516, 20.349], [2.723, 0.93, 19.113], [0.664, 6.157, 16.778], [4.751, 4.384, 12.707], [7.3, 6.72, 13.05], [1.604, 6.602, 18.548], [3.355, 2.658, 15.249], [8.427, 4.52, 18.212], [1.756, 7.722, 20.843], [0.732, 8.041, 16.56], [2.639, 0.883, 14.475], [4.016, 0.711, 17.542], [6.648, 2.907, 15.0], [8.193, 0.689, 15.149], [2.522, 4.742, 14.862], [9.259, 6.134, 16.442], [4.013, 10.12, 15.108], [3.809, 9.782, 19.892], [3.968, 5.829, 15.119], [6.786, 4.273, 13.458], [1.848, 4.532, 16.604], [7.521, 8.706, 11.353], [6.798, 5.684, 15.444], [6.52, 6.061, 18.303], [1.165, 6.037, 14.819], [7.983, 7.374, 15.055], [5.222, 2.526, 16.648]]}, "run_times": ["melt and quench of 2 cells with the learned potential PET-MAD, 64 runs (169 atoms): 2,143 to 4,948 s each on 4 vCPUs (AMD EPYC, Intel Xeon).", "r²SCAN relaxation, 128 runs (169 atoms): 543 to 2,041 s each on 16 vCPUs (AMD EPYC, Intel Xeon).", "HSE06 single point, 4 runs (169 atoms): 779 to 1,603 s each on 16 vCPUs (AMD EPYC)."]}